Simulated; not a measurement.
{"formula": "VAu2", "space_group": "Cmcm", "property": "a calculation that gave no result", "of": "relaxed structure and ground state", "method": {"name": "r²SCAN-L", "program": "VASP 6.6.1", "in_general": "The crystal is relaxed with density functional theory in VASP, a plane-wave PAW code, using r²SCAN-L, a meta-GGA functional that takes the density's Laplacian in place of the orbitals' kinetic energy, with spin. DFT starts from a learned potential's guess (PET-MAD or PET-OMat) where that lies near the starting structure, and from the starting structure too where the guess goes far. A few collinear magnetic orders are tried wherever a moment survives, and the relaxation keeps the starting symmetry unless such an order lowers it. All this is at 0 K, for perfectly ordered crystals, without zero-point energy, spin–orbit coupling, a Hubbard U or long-range dispersion forces. VASP gives the energies, forces and stresses, and our own optimiser moves the atoms and the cell, with the stress corrected for the finite cutoff. With moments it converges badly in VASP at these settings. In our tests on 16 small magnets a tenth of its runs failed, and only four crystals had a result after four or more hours on 16 CPUs. Four elements that it doesn't take here converged in it to energies that seem too low by over 0.1 eV per atom, and a compound could do the same.", "caveats": ["It is sometimes given in Amm2, a subgroup of this structure's Cmcm."]}, "notes": ["Its times may leave out other runs that it had begun."], "structure": {"relaxed_in": null, "starting_structure": "a measured one from the Crystallography Open Database", "before_relaxation": {"space_group": "Cmcm", "cell": {"a": 8.482, "b": 4.81, "c": 4.684}, "sites": [["V", "4c", 0, 0.22, 0.25], ["Au", "8g", 0.17, 0.72, 0.25]]}}, "notes_on_the_results": {"notes": ["The electrons settled in another state when the bands were calculated."]}, "run_times": {"this_calculation": ["VASP, r²SCAN-L single point, 7 runs (6 atoms, light settings): from 2.9 min (240 k-points) to 12 min (240 k-points, spin-polarised) on 4 vCPUs, summing to 47 min.", "VASP, r²SCAN-L single point, 9 runs (spin-polarised): from 9.1 min (12 atoms, 120 k-points, light settings) to 75 min (6 atoms, 480 k-points) on 16 vCPUs, summing to 3.9 h.", "VASP, r²SCAN-L single point (12 atoms, 224 k-points, spin-polarised): 2.9 h on 32 vCPUs (AMD EPYC).", "The learned potential PET-OMat, finite-difference Hessian to precondition DFT's relaxation, 8 runs: from 6 s (12 atoms) to 17 s (6 atoms) on 4 vCPUs, summing to 83 s.", "VASP, r²SCAN-L relaxation, 5 runs (spin-polarised): from 31 min (6 atoms, 96 k-points, 5 steps) to 2.8 h (6 atoms, 448 k-points, 13 steps) on 16 vCPUs, summing to 6.9 h.", "VASP, r²SCAN-L relaxation, 2 runs (12 atoms, spin-polarised): 4.0 h (90 k-points, 7 steps) and 4.9 h (216 k-points, 18 steps) on 32 vCPUs (Intel Xeon).", "VASP, r²SCAN-L relaxation, unfinished (12 atoms, 96 k-points, spin-polarised): 10 h on 32 vCPUs (Intel Xeon).", "VASP, r²SCAN-L single point with band energies, 3 runs (6 atoms, 480 k-points, bands at 621 k-points, spin-polarised): 33 to 40 min each on 32 vCPUs (Intel Xeon), summing to 1.8 h.", "Together these used 931 vCPU-hours."]}}